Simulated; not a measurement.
{"formula": "Sr3Ir3Zn", "space_group": "Cmcm", "property": "Mössbauer parameters", "of": {"nucleus": "193Ir"}, "method": {"name": "r²SCAN", "program": "dft", "known_error": "These runs use the DFT code's usual PAW data, as the ground state did."}, "notes": ["The hyperfine field rests on the calculated magnetic order, leaves out its orbital and dipolar parts, which can be as large, and isn't given as a value. It has hardly been tested at this nucleus, and may be several times off.", "Spin–orbit coupling is left out, which can move the gradients at and beside Ir. In our tests it moved some heavy elements' by next to nothing, and Bi's in Bi₂Se₃ by over half.", "The gradients are those of the magnetic state, whose order, uneven filling of the orbitals or slight distortion can give a site a gradient or an asymmetry that the structure's symmetry forbids."], "caution": "The crystal's structure or ground state is in some doubt; see the notes after the results.", "values": {"sites": {"Ir1": {"isomer_shift_mm_per_s": 2.47, "quadrupole_splitting_mm_per_s": -2.75, "Vzz_1e21_V_per_m2": -17.7, "asymmetry": 0.23, "Vzz_axis": "along b", "contact_hyperfine_field_T": null}, "Ir2": {"isomer_shift_mm_per_s": 1.57, "quadrupole_splitting_mm_per_s": -3.41, "Vzz_1e21_V_per_m2": -21.0, "asymmetry": 0.57, "Vzz_axis": "towards a neighbouring Ir", "contact_hyperfine_field_T": null}}, "mean_isomer_shift_mm_per_s": 1.87}, "structure": {"cell": {"a": 4.512, "b": 11.048, "c": 13.52}, "sites": [["Sr", "4c", 0, 0.0233, 0.25], ["Sr", "8f", 0, 0.2682, 0.6066], ["Ir", "4c", 0, 0.3406, 0.25], ["Ir", "8f", 0, 0.4419, 0.0856], ["Zn", "4a", 0, 0, 0]], "relaxed_in": "r²SCAN", "starting_structure": "a calculated one from the Alexandria database"}, "ground_state": {"method": "r²SCAN", "program": "dft", "energy_above_hull_meV_per_atom": 0, "magnetic_order": "ferromagnetic", "kind_of_order_is_decided_in_this_method": false}, "notes_on_the_results": {"notes": ["The parameters are for atoms at rest. Velocities are for the γ ray of 73 keV. The splitting has the sign of eQVzz, for the ground level's tabulated quadrupole moment Q of +751 mb (Stone, IAEA, INDC(NDS)-0833, 2021). A site's number counts its element's sites in the structure's order.", "At Ir1 the calculation gives a contact hyperfine field of −0.9 T, counted as positive along the crystal's net spin moment.", "At Ir2 the calculation gives a contact hyperfine field of −4.3 T, counted as positive along the crystal's net spin moment.", "By Löwdin's projections in the DFT code, Ir1's d orbitals hold 8.07 electrons, and dxy + dx²−y² − (dxz + dyz)/2 − dz² is −0.23, with z along the axis of Vzz; Ir2's d orbitals hold 8.16 electrons, and dxy + dx²−y² − (dxz + dyz)/2 − dz² is +0.41, with z along the axis of Vzz. These counts move charge from anions to cations, so they compare only between sites with like neighbours, and to about 0.03 electron. A positive imbalance makes Vzz more positive, but uneven p orbitals, which aren't counted, often outweigh it.", "The isomer shift is against Ir metal, from the density at the nucleus by a straight line that is fitted to the measured shifts of 7 sites. So few sites make the known error itself unsure, and five of them are complex ions, which we calculated in salts of our own choice.", "The remaining notes are on the crystal's structure and ground state.", "The magnetic order is undecided, since the lowest states are too close to rank with confidence. DFT often gives a metal weak moments that the real one lacks, so this one's may not be real.", "The moments vanish in a run with spin–orbit coupling, so the magnetic order that is given may exist only without it."]}, "run_times": {"this_property": ["r²SCAN single point with electric field gradients (14 atoms, 640 k-points, spin-polarised): 1.8 min on 16 vCPUs (Intel Xeon).", "r²SCAN single point with electric field gradients on a coarser k-mesh as a check (14 atoms, 288 k-points, spin-polarised): 2.3 min on 16 vCPUs (Intel Xeon).", "r²SCAN single point (14 atoms, 288 k-points, spin-polarised): 89 s on 16 vCPUs (AMD EPYC).", "Together these used 89 vCPU-minutes."]}}